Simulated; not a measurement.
{"formula": "In10GaSn4", "space_group": "I4/m", "property": "electric field gradients and quadrupole couplings", "method": {"name": "r²SCAN", "program": "dft", "known_error": "In our tests on 74 crystals, 83 quadrupole couplings of various elements lay typically 10% from the measured ones, and within 25% four times in five, though small ones can be far off."}, "notes": ["Spin–orbit coupling is left out, which can move the gradients at and beside In and Sn. In our tests it moved some heavy elements' by next to nothing, and Bi's in Bi₂Se₃ by over half.", "The remaining notes are on the crystal's structure and ground state.", "r²SCAN puts grey tin, the reference for Sn, about 0.1 eV per atom too far below white tin, the metal (against the real difference in Mehl et al., arXiv:2010.07168). So a metal's formation energy can be about 0.1 eV too high for each Sn atom, as our fit to measured intermetallics also finds, with a wide scatter. That changes its energy above the hull only where elemental Sn is a competing phase."], "caution": "Some of these results are doubtful; see the notes after them.", "structure": {"cell": {"a": 11.112, "c": 7.201}, "sites": [["In", "4d", 0, 0.5, 0.25], ["In", "16i", 0.0964, 0.1922, 0.2387], ["Ga", "2a", 0, 0, 0], ["Sn", "8h", 0.2024, 0.3993, 0]], "relaxed_in": "r²SCAN", "starting_structure": "a calculated one from the Alexandria database"}, "values": {"sites": null}, "ground_state": {"method": "r²SCAN", "program": "dft", "energy_above_hull_meV_per_atom": 48, "magnetic_order": "none"}, "notes_on_the_results": {"notes": ["The gradients are for atoms at rest. Vzz is the tensor's principal value of largest size, in 10²¹ V/m², and η its asymmetry. C_Q is the size of eQVzz/h, for ⁶⁹Ga, which has spin 3/2 and Q = +171 mb (Stone, IAEA, INDC(NDS)-0833, 2021). A site's number counts its element's sites in the structure's order. None is given as a value, since a gradient at Ga didn't settle.", "The gradient at Ga didn't settle, since its Vzz of about +0.06 changes by 0.12 on a coarser mesh of k-points.", "Vzz at other sites: In1 −0.03, In2 −2.30, Sn −1.21. Vzz at In1 is unsure, since it changes much with the k-points.", "At another element's site that isn't called unsure, a coarser mesh of k-points may change the gradient by up to a quarter, or by 0.04 × 10²¹ V/m² where it is small."]}, "run_times": {"this_property": ["r²SCAN single point with electric field gradients, 2 runs (15 atoms): 8 s (256 k-points) and 29 s (500 k-points) on 16 vCPUs."]}}